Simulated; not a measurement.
{"formula": "ScAuPb", "space_group": "F-43m", "property": "relaxed structure and formation energy", "method": {"name": "r²SCAN", "program": "our DFT code", "known_error": "On alloys and other crystals with few anions or none in our tests, it missed measured formation enthalpies by 0.05 eV per atom and volumes by 1.5% on average. Its competing phases and elements may have used any of our builds. Put on one zero, their energies agreed within 0.13 meV per atom in nine of ten, but about one magnetic run in fifty ended in another state."}, "notes": ["A learned potential took the relaxation's first steps, and DFT finished it. No distortion of lower symmetry was looked for, except any that an order of spins or orbitals brings, so the crystal may be unstable against one.", "The values with spin–orbit coupling rest on a further run, with no atom moved. All the others leave it out. In our tests on six compounds, our DFT code and VASP differed by 0.01 eV per atom on average in the coupling's effect on the formation energy. The states at the Fermi level that it has with the coupling are averaged over about 0.1 eV.", "The hull is built from a list of measured and predicted phases of these elements, in the same method. Most of those were relaxed by a learned potential and then loosely by DFT, which in a few left the potential's cell as it was.", "In our tests the cohesive energies of 22 transition metals missed by 0.4 eV per atom on average, and a compound carries its elements' errors in proportion.", "Without spin–orbit coupling, which lowers free atoms of Tl, Pb, Bi and Po, the cohesive energy is too high.", "The formation energy is relative to hcp Sc (ferromagnetic in r²SCAN, unlike the real metal; the moments lower that metal by about 40 meV per Sc atom), fcc Au and fcc Pb.", "Without spin–orbit coupling, the gap in r²SCAN of a compound of Pb, Bi or Po can be far wider than the real one, as it is in PbTe and Bi₂Te₃.", "With spin–orbit coupling a gap in r²SCAN is usually too narrow, so it needn't be nearer the real one than the gap without."], "caution": "Some of these results are doubtful; see the notes after them.", "values": {"formation_energy_eV_per_atom": -0.662, "energy_above_hull_meV_per_atom": 0, "cohesive_energy_eV_per_atom": 4.08, "band_gap_eV": 0.15, "gap_is_direct": false, "least_direct_gap_eV": 0.31, "density_g_per_cm3": 10.49, "volume_Å3_per_atom": 23.7, "magnetic_order": "none", "formation_energy_with_spin_orbit_eV_per_atom": -0.682, "band_gap_with_spin_orbit_eV": 0.0, "states_at_fermi_level_with_spin_orbit_per_eV_per_atom": 0.04, "dimensions_of_bonding": 3, "is_polar": false, "nearest_neighbours_Å": {"Au–Pb": 2.85, "Sc–Au": 2.85}, "neighbours": {"Sc": "4 Au at 2.85 Å and 6 Pb at 3.29 Å", "Au": "4 Sc at 2.85 Å and 4 Pb at 2.85 Å", "Pb": "4 Au at 2.85 Å and 6 Sc at 3.29 Å"}, "lowest_mixture_of_other_formulas": [{"formula": "Sc2Au2Pb", "space_group": "P4_2/mnm", "share_of_atoms": 0.833, "formation_energy_eV_per_atom": -0.747, "structure_is_by_analogy": true}, {"formula": "Pb", "share_of_atoms": 0.167}], "energy_above_that_mixture_meV_per_atom": -40}, "structure": {"cell": {"a": 6.577}, "sites": [["Sc", "4a", 0, 0, 0], ["Au", "4c", 0.25, 0.25, 0.25], ["Pb", "4b", 0.5, 0.5, 0.5]], "relaxed_in": "r²SCAN", "before_relaxation": {"source": "a calculated one, made by putting other elements into a structure from the Materials Project or the Crystallography Open Database and relaxing it with the learned potential PET-OMat", "space_group": "F-43m", "cell": {"a": 6.65}, "sites": [["Sc", "4a", 0, 0, 0], ["Au", "4c", 0.25, 0.25, 0.25], ["Pb", "4b", 0.5, 0.5, 0.5]]}}, "notes_on_the_results": {"notes": ["With a gap as narrow as this crystal's, r²SCAN can put the wrong valley lowest, as it does in Ge.", "Learned potentials relaxed some other structures of this formula and put them higher, and DFT didn't calculate them. The nearest is in space group P6_3mc, and is estimated to lie about 130 meV per atom higher.", "The relaxed crystal is itself among the listed phases, one built by analogy with a form of ScAuSn.", "No moments survive from a start with parallel spins.", "The band gap is indirect, from Γ to X. The least direct gap lies at Γ.", "With spin–orbit coupling any gap is at most 0.05 eV."]}, "run_times": {"relaxation_and_ground_state": ["The learned potential PET-MAD, first guess at the structure, which DFT may not use (3 atoms): 9 s on 4 vCPUs (Intel Xeon).", "Our DFT code, r²SCAN single point, 5 runs (3 atoms): from 3 s (6×6×6 k-mesh, light settings) to 6 s (5×5×5 k-mesh, spin-polarised) on 4 vCPUs, summing to 21 s.", "Our DFT code, r²SCAN relaxation (3 atoms, 7×7×7 k-mesh, 4 steps): 3 s on 4 vCPUs (AMD EPYC 9R45).", "Our DFT code, r²SCAN single point with band energies, 3 runs (3 atoms, 7×7×7 k-mesh): from 3 s (bands at 2 k-points) to 4 s (bands at 5 k-points) on 4 vCPUs, summing to 11 s.", "Our DFT code, r²SCAN+SOC single point with band energies (3 atoms, 6×6×6 k-mesh, bands at 8 k-points): 4 s on 4 vCPUs (AMD EPYC 9R45).", "Our DFT code, r²SCAN+SOC single point with density of states (3 atoms, 2,000 k-points): 22 s on 16 vCPUs (Intel Xeon).", "Together these used 9.1 vCPU-minutes."]}}